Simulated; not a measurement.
{"formula": "FrNiFeF6", "space_group": "Imma", "property": "electric field gradients and quadrupole couplings", "method": {"name": "r²SCAN+U (U = 2.4 eV on Ni and 2.5 eV on Fe)", "program": "our DFT code", "known_error": "In our tests on 74 crystals, none a known magnet or with a U, 83 quadrupole couplings lay typically 10% from the measured ones, but small ones can be far off, and in four salts with nearly degenerate d orbitals Fe's Mössbauer splittings were mostly 1.6 to 3 times too large."}, "notes": ["The gradients are for atoms at rest. Vzz is the tensor's principal value of largest size. A coupling is the size of eQVzz/h, for the isotope's tabulated quadrupole moment Q (Stone, IAEA, INDC(NDS)-0833, 2021). A site's number counts its element's sites in the structure's order.", "The gradient at Ni is less sure than the known error says. In our repeats of gradients over 0.3 × 10²¹ V/m² that passed our other checks, our DFT code's and VASP's sizes differed by over a quarter at 17 of 48 sites of Ni and 12 of 44 of Ir, against 4% of all others.", "We haven't compared a gradient at Fr with measurement, so the known error doesn't cover it.", "The gradients are those of the magnetic state, whose order, uneven filling of the orbitals or slight distortion can give a site a gradient or an asymmetry that the structure's symmetry forbids. Where it makes a site's atoms differ, the largest is given. An NQR line leaves out the hyperfine field of that order, which would split it.", "The values leave out spin–orbit coupling.", "The remaining notes are on the crystal's structure and ground state.", "Nearly all the compounds of Fr from which the hull is built are copies of like elements' compounds, so a missing competing phase is likelier than usual.", "A non-collinear magnetic order, of which none was calculated, may be lower.", "In our tests on five chlorides and bromides, the gap in r²SCAN with a U was up to 1.5 eV too narrow. We have tested no fluoride, whose gap may be several eV too narrow.", "r²SCAN+U can choose the wrong magnetic order, or give one to a crystal that really has none."], "values": {"sites": {"Fr": {"Vzz_1e21_V_per_m2": 2.78, "asymmetry": 0.25}, "Ni": {"Vzz_1e21_V_per_m2": -3.54, "asymmetry": 0.0, "Vzz_axis": "towards a neighbouring F", "isotope": "61Ni", "quadrupole_coupling_size_MHz": 13.8, "highest_NQR_line_MHz": 6.92}, "Fe": {"Vzz_1e21_V_per_m2": 4.28, "asymmetry": 0.09}, "F1": {"Vzz_1e21_V_per_m2": 8.96, "asymmetry": 0.4}, "F2": {"Vzz_1e21_V_per_m2": 8.49, "asymmetry": 0.32}, "F3": {"Vzz_1e21_V_per_m2": 8.83, "asymmetry": 0.32}}}, "structure": {"cell": {"a": 7.321, "b": 7.411, "c": 10.414}, "sites": [["Fr", "4e", 0, 0.25, 0.618], ["Ni", "4c", 0.25, 0.25, 0.25], ["Fe", "4a", 0, 0, 0], ["F", "4e", 0, 0.25, 0.3208], ["F", "4e", 0, 0.25, 0.9343], ["F", "16j", 0.1878, 0.0552, 0.1224]], "relaxed_in": "r²SCAN+U (U = 2.4 eV on Ni and 2.5 eV on Fe)", "starting_structure": "a guess, made by putting other elements into another crystal's structure, with its cell estimated from like compounds, by learned potentials and a fit to DFT's volumes"}, "ground_state": {"method": "r²SCAN+U", "program": "our DFT code", "energy_above_hull_meV_per_atom": 0, "magnetic_order": "ferrimagnetic"}, "notes_on_the_results": {"notes": ["Among the atoms of Ni, Vzz lies along 2 different directions.", "By Löwdin's projections, Ni's d orbitals hold 8.18 electrons, and dxy + dx²−y² − (dxz + dyz)/2 − dz² is −0.02, with z along the axis of Vzz. These counts move charge from anions to cations, so they compare only between sites with like neighbours, and to about 0.03 electron. A positive imbalance makes Vzz more positive, but uneven p orbitals, which aren't counted, often outweigh it."]}, "run_times": {"this_property": ["Our DFT code, r²SCAN+U single point with electric field gradients (18 atoms, 144 k-points, spin-polarised): 50 s on 16 vCPUs (Intel Xeon).", "Our DFT code, r²SCAN+U single point (18 atoms, 144 k-points, spin-polarised): 55 s on 16 vCPUs (Intel Xeon).", "Together these used 28 vCPU-minutes."]}}